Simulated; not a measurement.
{"formula": "Ac2Au3Al4Sn", "space_group": "P-4m2", "property": "Mössbauer parameters", "of": {"nucleus": "197Au"}, "method": {"name": "r²SCAN", "program": "dft", "known_error": "Those of linear gold(I) were 11 to 38% too small, and those of square-planar gold(III) up to 1.9 mm/s off, most of all where the measured one is near zero."}, "notes": ["Spin–orbit coupling is left out, which can move the gradients at and beside Au and Sn. In our tests it moved some heavy elements' by next to nothing, and Bi's in Bi₂Se₃ by over half.", "The line was fitted to shifts from −1.47 to +2.45 mm/s, so one outside that range may be further off."], "caution": "Some of these results are doubtful; see the notes after them.", "values": {"sites": {"Au1": {"isomer_shift_mm_per_s": null, "quadrupole_splitting_mm_per_s": -2.59, "Vzz_1e21_V_per_m2": -24.4, "asymmetry": 0, "Vzz_axis": "along c"}, "Au2": {"isomer_shift_mm_per_s": null, "quadrupole_splitting_mm_per_s": 0.29, "Vzz_1e21_V_per_m2": 2.57, "asymmetry": 0.67, "Vzz_axis": "along c (towards a neighbouring Al)"}}}, "structure": {"cell": {"a": 4.552, "c": 10.817}, "sites": [["Ac", "2g", 0, 0.5, 0.2559], ["Au", "1a", 0, 0, 0], ["Au", "2g", 0, 0.5, 0.6226], ["Al", "1c", 0.5, 0.5, 0.5], ["Al", "1d", 0, 0, 0.5], ["Al", "2g", 0, 0.5, 0.8577], ["Sn", "1b", 0.5, 0.5, 0]], "relaxed_in": "r²SCAN", "starting_structure": "a calculated one from the Alexandria database"}, "ground_state": {"method": "r²SCAN", "program": "dft", "energy_above_hull_meV_per_atom": 3, "magnetic_order": "none"}, "notes_on_the_results": {"notes": ["The parameters are for atoms at rest. Velocities are for the γ ray of 77.3 keV. The splitting has the sign of eQVzz, for the ground level's tabulated quadrupole moment Q of +547 mb (Stone, IAEA, INDC(NDS)-0833, 2021). A site's number counts its element's sites in the structure's order.", "At Au1 the isomer shift comes out as +3.70 mm/s.", "At Au2 the isomer shift comes out as +4.94 mm/s.", "At Au2, a coarser mesh of k-points changes the quadrupole splitting by 0.02 mm/s.", "By Löwdin's projections in the DFT code, Au1's d orbitals hold 9.58 electrons, and dxy + dx²−y² − (dxz + dyz)/2 − dz² is +0.02, with z along the axis of Vzz; Au2's d orbitals hold 9.50 electrons, and dxy + dx²−y² − (dxz + dyz)/2 − dz² is 0.00, with z along the axis of Vzz. These counts move charge from anions to cations, so they compare only between sites with like neighbours, and to about 0.03 electron. A positive imbalance makes Vzz more positive, but uneven p orbitals, which aren't counted, often outweigh it.", "The isomer shift is against a source in Pt, from the density at the nucleus by a straight line that is fitted to the measured shifts of 12 sites. It misses those by nearly a fifth of their range, so the shift isn't given as a value."]}, "run_times": {"this_property": ["r²SCAN single point with electric field gradients (10 atoms, 1,690 k-points): 3.2 min on 4 vCPUs (Intel Xeon).", "r²SCAN single point with electric field gradients on a coarser k-mesh as a check (10 atoms, 784 k-points): 91 s on 4 vCPUs (Intel Xeon).", "r²SCAN single point (10 atoms, 384 k-points): 70 s on 4 vCPUs (Intel Xeon).", "Together these used 23 vCPU-minutes."]}}